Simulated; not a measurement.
{"formula": "AgC2O2", "space_group": "P2_1/c", "property": "refractive index and optical absorption", "method": {"name": "r²SCAN+rVV10 by independent particles, moved to HSE06's gap, without excitons, local fields, phonons or spin–orbit coupling", "program": "dft", "known_error": "In our tests on 54 crystals with direct gaps over 1.2 eV, it missed the refractive index measured below the gap by 3% on average, while Abbe numbers were about a quarter too high, and absorption near the edge was often only half the measured."}, "notes": ["Local fields, which are strong in a molecule or a molecular ion, would lower the index most along its bonds, and can halve the birefringence, though they hardly changed a carbonate's.", "The onsets share the error of HSE06's gap. In our tests on 80 compounds of Cu or Ag, HSE06 missed the measured gap by 0.35 eV on average, and was usually too narrow.", "The remaining notes are on the crystal's structure and ground state.", "r²SCAN+rVV10 puts Cu's and Ag's filled d levels too high, so such a compound's gap is typically 0.8 to 1.5 eV too narrow, and can close."], "caution": "The crystal's structure or ground state is in some doubt; see the notes after the results.", "values": {"refractive_index_at_long_wavelengths": 2.08, "electronic_permittivity": 4.33, "refractive_index_at_589_nm": 2.18, "refractive_index_at_589_nm_by_polarisation": {"nearly perpendicular to the bc plane": 1.89, "along b": 2.27, "at 9° from c": 2.35}, "birefringence_at_long_wavelengths": 0.393, "birefringence_at_589_nm": 0.465, "abbe_number": 14, "onset_of_direct_absorption_at_1_per_μm_eV": 3.28, "onset_above_band_gap_eV": 0.5, "onset_of_direct_absorption_at_10_per_μm_eV": 3.91, "direct_absorption_at_589_nm_per_μm": 0, "efficiency_of_an_ideal_solar_cell_0.5_μm_thick_by_direct_absorption_percent": 2.3}, "structure": {"cell": {"a": 3.283, "b": 6.534, "c": 11.193, "beta": 79.29}, "sites": [["Ag", "4e", 0.387, 0.0198, 0.3356], ["C", "4e", 0.0158, 0.5457, 0.5875], ["C", "4e", 0.1143, 0.1426, 0.0172], ["O", "4e", 0.0271, 0.6148, 0.6916], ["O", "4e", 0.2539, 0.1824, 0.53]], "relaxed_in": "r²SCAN+rVV10", "starting_structure": "a calculated one from the Materials Cloud three-dimensional crystals database, as copied in the data set Massive Atomic Diversity"}, "ground_state": {"method": "r²SCAN+rVV10", "program": "dft", "energy_above_hull_meV_per_atom": 432, "magnetic_order": "none"}, "notes_on_the_results": {"notes": ["Every transition is moved up by 1.13 eV, which makes the least direct gap 2.86 eV, as in HSE06. The band gap in HSE06 is 2.78 eV, and without phonons nothing is absorbed between the two.", "The transition across r²SCAN+rVV10's least direct gap, at Γ, is forbidden or nearly so: its Kane energy 2|p|²/m is under 0.01 eV. The first transition at that point whose mean Kane energy is 1 eV or more lies 1.35 eV higher.", "Direct absorption that is under 1 per μm, but can still matter in a thick piece, begins at the least direct gap of 2.86 eV.", "Some polarisation reaches 1 per μm at 3.15 eV, and at 3.70 eV all of them do, a spread of 0.56 eV. The first polarisation lies at 14° from a and the last at 35° from c, 80° apart.", "Up to 10 eV, the mean ε₂, smoothed, has peaks of 7.0 at 4.4 eV, 6.8 at 5.0 eV and 3.4 at 8.6 eV.", "Sunlight (AM1.5G) offers 3.2 mA/cm² above the band gap of 2.78 eV, of which a film 500 nm thick on a mirror, with no reflection at its front, absorbs 1.0 by direct transitions. With only the radiative loss of a perfect absorber with that gap, a film's efficiency would be 2.3%.", "The remaining notes are on the crystal's structure and ground state.", "The crystal's relaxation moved far from the starting structure.", "The crystal's strongest bonds, judged by their lengths, formed layers before its relaxation, and now form a three-dimensional network.", "Another structure of this formula, one from the Materials Project in space group C2/c, lies 8 meV per atom below the crystal."]}, "run_times": {"this_property": ["HSE06 single point with band energies (20 atoms, 42 k-points, bands at 8 k-points): 35 s on 16 vCPUs (Intel Xeon).", "r²SCAN+rVV10 single point with independent-particle optics, 2 runs (20 atoms, 72 k-points): 34 s (1 k-point for the optics, 28 empty bands) and 10 min (54 empty bands) on 4 vCPUs (AMD EPYC).", "Together these used 53 vCPU-minutes."]}}